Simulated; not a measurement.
{"formula": "K3H2At3", "space_group": "P-1", "property": "relaxed structure and formation energy", "method": {"name": "r²SCAN+rVV10", "program": "our DFT code", "known_error": "On compounds with a large volume per atom in our tests, it missed measured formation enthalpies by 0.06 eV per atom and volumes by 1.7% on average."}, "notes": ["A learned potential took the relaxation's first steps, and DFT finished it. No distortion of lower symmetry was looked for, except any that an order of spins or orbitals brings, so the crystal may be unstable against one.", "The values with spin–orbit coupling rest on a further run, with no atom moved. All the others leave it out. In our tests on six compounds, our DFT code and VASP differed by 0.01 eV per atom on average in the coupling's effect on the formation energy.", "The hull is built from a list of measured and predicted phases of these elements, in the same method. Most of those were relaxed by a learned potential and then loosely by DFT, which in a few left the potential's cell as it was.", "The formation energy leaves out zero-point energy, which matters with so much hydrogen.", "A label such as K1 counts that element's sites, in the structure's order.", "The crystal's structure is within 0.1 Å of space group C2/m.", "The formation energy is relative to bcc K, H₂ molecules and solid At₂ (a calculated form, as the solid has never been made).", "Nearly all the compounds of At from which the hull is built are copies of like elements' compounds, so a missing competing phase is likelier than usual.", "Spin–orbit coupling, left out unless a result names it, is strong in At. In our r²SCAN tests it raised four astatides' formation energies by 0.2 eV per At atom, lowered KAtF₄'s by as much, and narrowed the astatides' gaps by up to 0.9 eV.", "Astatine has no stable isotope, so this crystal is radioactive.", "The gap in r²SCAN+rVV10 is typically 20 to 30% too narrow, by our tests.", "With spin–orbit coupling a gap in r²SCAN+rVV10 is usually too narrow, so it needn't be nearer the real one than the gap without."], "structure": {"cell": {"a": 5.056, "b": 5.06, "c": 12.381, "alpha": 82.04, "beta": 82.53, "gamma": 89.51}, "sites": [["K", "1a", 0, 0, 0], ["K", "2i", 0.4045, 0.3981, 0.2919], ["H", "2i", 0.4497, 0.4509, 0.5164], ["At", "1e", 0.5, 0.5, 0], ["At", "2i", 0.0918, 0.0983, 0.7016]], "relaxed_in": "r²SCAN+rVV10", "before_relaxation": {"source": "a guess, made by putting other elements into another crystal's structure, with its cell estimated from like compounds, by learned potentials and a fit to DFT's volumes", "space_group": "P-1", "cell": {"a": 5.204, "b": 5.222, "c": 12.892, "alpha": 81.11, "beta": 82.09, "gamma": 89.47}, "sites": [["K", "1a", 0, 0, 0], ["K", "2i", 0.4127, 0.3942, 0.291], ["H", "2i", 0.4518, 0.4549, 0.5181], ["At", "1e", 0.5, 0.5, 0], ["At", "2i", 0.085, 0.1038, 0.7068]]}}, "values": {"formation_energy_eV_per_atom": -1.083, "energy_above_hull_meV_per_atom": 36, "band_gap_eV": 3.88, "gap_is_direct": false, "least_direct_gap_eV": 3.91, "density_g_per_cm3": 4.0, "volume_Å3_per_atom": 38.88, "magnetic_order": "none", "formation_energy_with_spin_orbit_eV_per_atom": -0.996, "band_gap_with_spin_orbit_eV": 3.08, "least_direct_gap_with_spin_orbit_eV": 3.08, "dimensions_of_bonding": 3, "is_polar": false, "nearest_neighbours_Å": {"H–H": 0.75, "K–H": 2.78, "H–At": 3.09, "K–At": 3.55}, "neighbours": {"K1": "6 At (2 at 3.56, 2 at 3.59 and 2 at 3.63 Å) [KAt₆ octahedron]", "K2": "2 H at 2.78 and 2.87 Å (15° apart) and 5 At (2 at 3.55, 2 at 3.56 and 1 at 3.63 Å)", "H": "1 H at 0.75 Å and 2 K at 2.78 and 2.87 Å", "At1": "6 K (2 at 3.55, 2 at 3.56 and 2 at 3.59 Å)", "At2": "1 H at 3.09 Å and 5 K (1 at 3.55, 2 at 3.56 and 2 at 3.63 Å)"}, "lowest_mixture_of_other_formulas": [{"formula": "KAt", "space_group": "Fm-3m", "share_of_atoms": 0.75, "formation_energy_eV_per_atom": -1.491, "structure_is_by_analogy": true}, {"formula": "H2", "space_group": "I4/mmm", "share_of_atoms": 0.25, "formation_energy_eV_per_atom": -0.004, "structure_is_from": "the Materials Project"}], "energy_above_that_mixture_meV_per_atom": 36}, "notes_on_the_results": {"notes": ["No moments survive from a start with parallel spins.", "The band gap is indirect, from the zone-boundary point k = (0, 0, 0.5) to Γ. At their nearest, the two edges' k-points lie 0.26 Å⁻¹ apart. The least direct gap lies at Γ. Here k is in the reciprocal axes of the conventional cell."]}, "run_times": {"relaxation_and_ground_state": ["The learned potential PET-MAD, first guess at the structure, which DFT may not use (8 atoms): 16 s on 4 vCPUs (Intel Xeon).", "Our DFT code, r²SCAN+rVV10 single point, 2 runs (8 atoms): 25 s (24 k-points) and 66 s (32 k-points, spin-polarised) on 4 vCPUs (Intel Xeon).", "Our DFT code, r²SCAN+rVV10 relaxation, unconverged (8 atoms, 32 k-points, 30 steps): 4.2 min on 16 vCPUs (Intel Xeon).", "Our DFT code, r²SCAN+rVV10 relaxation, 2 runs (8 atoms): 16 s (32 k-points, 2 steps) and 2.8 min (144 k-points, 10 steps) on 16 vCPUs (Intel Xeon).", "Our DFT code, r²SCAN+rVV10 single point with band energies (8 atoms, 32 k-points, bands at 134 k-points): 19 s on 16 vCPUs (Intel Xeon).", "Our DFT code, r²SCAN+rVV10 single point with band energies (8 atoms, 32 k-points, bands at 29 k-points): 52 s on 4 vCPUs (Intel Xeon).", "Our DFT code, r²SCAN+rVV10+SOC single point with band energies, 2 runs (8 atoms, 24 k-points): 37 s (bands at 13 k-points) and 6.0 min (with a search for the band edges over many further k-points) on 16 vCPUs (Intel Xeon).", "Together these used 3.9 vCPU-hours."]}}